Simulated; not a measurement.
{"formula": "Ni3TeO6", "space_group": "R3", "property": "the gap and the moments in a hybrid functional", "method": {"name": "a hybrid functional, starting from the crystal as relaxed in r²SCAN+U (U = 2.4 eV on Ni)", "program": "dft", "settings": {"hybrid": "r2SCANh"}, "run_in": "r²SCANh", "as_run": ["The DFT code calculated the crystal as relaxed in r²SCAN+U, with no atom moved and in its magnetic order, in r²SCANh, which has 10% exact exchange at every range, with the rest of exchange and correlation from r²SCAN."], "in_general": "Bands and any moments are made self-consistent in the hybrid from the ground state's magnetic order, with atoms held and without spin–orbit coupling. The less a crystal screens, the more exact exchange it needs. In our tests against 125 nonmagnetic solids' measured gaps, HSE06 was mostly nearer where PBE0 gave under 5 eV, which averaged 0.5 too wide. PBE0 was nearer above. Beyond 6.5 eV both fell short. The DFT code gives the levels and the moments, and our own scripts find the band edges among them."}, "notes": ["The DFT code calculated the crystal as relaxed in r²SCAN+U, with no atom moved and in its magnetic order, in r²SCANh, which has 10% exact exchange at every range, with the rest of exchange and correlation from r²SCAN."], "structure": {"cell": {"a": 5.117, "c": 13.805}, "sites": [["Ni", "3a", 0, 0, 0], ["Ni", "3a", 0, 0, 0.2026], ["Ni", "3a", 0, 0, 0.4933], ["Te", "3a", 0, 0, 0.694], ["O", "9b", 0.0309, 0.6916, 0.7641], ["O", "9b", 0.0406, 0.3706, 0.2694]], "relaxed_in": "r²SCAN+U (U = 2.4 eV on Ni)", "starting_structure": "a measured one from the Crystallography Open Database"}, "values": {"band_gap_by_r²SCANh_in_eV": 2.97}, "notes_on_the_results": {"notes": ["Band gap (r²SCANh): 2.97 eV, indirect. The least direct gap is 3.04 eV. That is in the zone of the magnetic cell, which is twice as large as the crystal's primitive cell and folds its bands. r²SCAN+U's own gap is 2.37 eV, and its least direct gap is 2.44 eV.", "Moments in r²SCANh: Ni1 1.68 (1.68 before), Ni2 1.70 (1.70 before), Ni3 1.69 (1.69 before) μB, with a net moment of 0.00 μB per formula unit."]}, "run_times": {"this_calculation": ["r²SCANh single point with band energies (20 atoms, 32 k-points, bands at 1 k-point, spin-polarised): 66 s on 16 vCPUs (AMD EPYC)."]}}